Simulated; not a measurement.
{"formula": "SrLaGa3O7", "space_group": "Cmm2", "property": "Seebeck coefficient against doping and temperature", "of": {"carriers": "electrons"}, "method": {"name": "Boltzmann equation at a constant relaxation time, on r²SCAN's bands with spin–orbit coupling", "program": "The DFT code and BoltzTraP2 26.3.1", "known_error": "In our only tests with gaps over 1 eV in r²SCAN, on three oxides and TiCoSb, whose gaps reach 2.2 eV, it fell short of all 14 measured coefficients, typically by a third. Our checks add no k-points between the lines that a note describes, so a value can occasionally be off by several times what they show, above all where many bands cross near an edge, as in a supercell."}, "notes": ["Each mass is that of one parabolic band with as many electrons and the same conductivity or Seebeck coefficient.", "The values without an axis are for grains of all orientations side by side.", "While one sign of carrier conducts, the coefficient depends on how the relaxation time changes with energy, and not on its length. The second set of values has scattering in proportion to the density of states, which in doped crystals missed measurements by more, nearly always falling short, and sometimes had the wrong sign.", "The highest power factor is sought among the dopings of 10¹⁷ to 10²¹ per cm³ that give the coefficient the carriers' own sign, and leave the Fermi level within 0.5 eV of the gap.", "Doping only moves the Fermi level in the static crystal's bands, which is crude at 10²¹ per cm³. Phonon drag and polarons are left out, and whether the crystal can be so doped or so heated isn't calculated.", "The remaining notes are on the crystal's structure and ground state.", "The gap in r²SCAN is typically 20 to 30% too narrow, by our tests."], "caution": "Some of these results are doubtful; see the notes after them.", "values": {"net_doping_per_cm3": [1e+18, 1e+19, 1e+20, 1e+21], "seebeck_coefficient_microvolt_per_K": {"300 K": [-376, -188, -57, null], "600 K": [-467, -272, -106, null], "900 K": [-521, -325, -146, null]}, "seebeck_coefficient_with_scattering_by_density_of_states_microvolt_per_K": {"300 K": [-330, -147, -33, null], "600 K": [-418, -225, -69, null], "900 K": [-469, -273, -100, null]}, "seebeck_coefficient_by_axis_microvolt_per_K": {"a": {"300 K": [-376, -188, -57, null], "600 K": [-467, -272, -106, null], "900 K": [-521, -324, -146, null]}, "b": {"300 K": [-376, -188, -57, null], "600 K": [-467, -272, -106, null], "900 K": [-521, -325, -146, null]}, "c": {"300 K": [-376, -188, -56, null], "600 K": [-466, -272, -106, null], "900 K": [-520, -324, -145, null]}}, "conductivity_over_relaxation_time_1e18_per_ohm_m_s": {"300 K": [0.069, 0.68, 6.3, null], "600 K": [0.066, 0.65, 6.2, null], "900 K": [0.063, 0.63, 6.0, null]}, "conductivity_over_relaxation_time_by_axis_1e18_per_ohm_m_s": {"a": {"300 K": [0.069, 0.68, 6.4, null], "600 K": [0.066, 0.66, 6.2, null], "900 K": [0.064, 0.63, 6.0, null]}, "b": {"300 K": [0.07, 0.7, 6.5, null], "600 K": [0.068, 0.67, 6.4, null], "900 K": [0.065, 0.65, 6.2, null]}, "c": {"300 K": [0.066, 0.65, 6.1, null], "600 K": [0.063, 0.63, 5.9, null], "900 K": [0.061, 0.6, 5.7, null]}}, "fermi_level_above_the_conduction_band_bottom_eV": {"300 K": [-0.05, 0.02, 0.18, null], "600 K": [-0.15, -0.02, 0.17, null], "900 K": [-0.28, -0.09, 0.15, null]}, "conductivity_mass_in_electron_masses": {"300 K": [0.41, 0.42, 0.45, null], "600 K": [0.43, 0.43, 0.46, null], "900 K": [0.45, 0.45, 0.47, null]}, "seebeck_mass_in_electron_masses": {"300 K": [0.4, 0.4, 0.41, null], "600 K": [0.41, 0.41, 0.42, null], "900 K": [0.41, 0.41, 0.42, null]}, "highest_power_factor_over_relaxation_time_1e10_W_per_m_K2_s": {"300 K": 2.6, "600 K": 7.1, "900 K": 13}, "doping_at_that_power_factor_per_cm3": {"300 K": 2e+19, "600 K": 6e+19, "900 K": 1e+20}, "seebeck_coefficient_at_that_power_factor_microvolt_per_K": {"300 K": -129, "600 K": -136, "900 K": -138}, "gap_of_these_bands_eV": 3.98}, "structure": {"cell": {"a": 11.395, "b": 11.372, "c": 5.336}, "sites": [["Sr", "4e", 0, 0.1616, 0], ["La", "4d", 0.3364, 0, 0.0173], ["Ga", "4c", 0.25, 0.25, 0.51], ["Ga", "4d", 0.144, 0, 0.4751], ["Ga", "4e", 0, 0.3565, 0.5426], ["O", "2a", 0, 0, 0.3273], ["O", "2b", 0, 0.5, 0.7067], ["O", "4d", 0.1485, 0, 0.8119], ["O", "4e", 0, 0.3683, 0.205], ["O", "8f", 0.1264, 0.2918, 0.7114], ["O", "8f", 0.2158, 0.1241, 0.305]], "relaxed_in": "r²SCAN", "starting_structure": "a calculated one from the Alexandria database"}, "ground_state": {"method": "r²SCAN", "program": "dft", "energy_above_hull_meV_per_atom": 0, "magnetic_order": "none"}, "notes_on_the_results": {"notes": ["The bands have a gap of 3.98 eV, against a gap of 3.98 eV without spin–orbit coupling. r²SCAN puts empty f bands too low and filled ones too high, so these results would be unreliable if the narrow f bands of La lay near a band edge, which this calculation doesn't tell.", "Within 0.3 eV of their bottom, the conduction bands have minima at Γ (one valley).", "The sums count the calculated bands' states within 1.2 eV of the band edges, with BoltzTraP2's limit on the Fermi function's argument (fd._FD_XMAX) set to 60. For the second set, our script finds the mean squared velocity at each energy in bins of 0.005 meV, on up to eight randomly shifted k-meshes.", "BoltzTraP2 interpolated the bands from 394 k-points that symmetry leaves distinct, and misses further points near the edges by about 1 meV. The crystal's lattice planes lie up to 8.0 Å apart, so each k-point near a band edge was put on a line of 16 across the zone, at right angles to those planes. As a check, the sums were repeated with lines of half as many, with other random shifts. That changes the given tables of Seebeck coefficients and conductivities by 1% or less, with a coefficient's size taken as at least 86 μV/K and at most 500.", "A null Seebeck coefficient at one doping is where the Fermi level would lie over 0.5 eV beyond the gap, which wasn't calculated."]}, "run_times": {"this_property": ["r²SCAN+SOC single point with band energies, 3 runs (24 atoms, 24 k-points): from 25 s (bands at 27 k-points) to 56 s (bands at 33 k-points) on 16 vCPUs, summing to 2.1 min.", "r²SCAN+SOC single point with band energies, 2 runs (24 atoms, 24 k-points): 2.2 min (bands at 154 k-points) and 7.0 min (bands at 155 k-points) on 16 vCPUs (Intel Xeon).", "BoltzTraP2, band interpolation and Boltzmann transport, 2 runs (24 atoms, 40 bands): 44 s (261 irreducible k-points) and 46 s (394 irreducible k-points) on 4 vCPUs (AMD EPYC).", "BoltzTraP2, band interpolation and search for valleys (24 atoms, 40 bands, 91 irreducible k-points): 2 s on 4 vCPUs (Intel Xeon).", "Together these used 3.1 vCPU-hours."]}}